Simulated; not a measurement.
{"formula": "Zr2Pt2AlSb", "space_group": "I-42d", "property": "Seebeck coefficient against doping and temperature", "of": {"carriers": "holes"}, "method": {"name": "Boltzmann equation at a constant relaxation time, on r²SCAN's bands with spin–orbit coupling", "program": "The DFT code and BoltzTraP2 26.3.1", "known_error": "In our only tests with gaps over 1 eV in r²SCAN, on three oxides and TiCoSb, whose gaps reach 2.2 eV, it fell short of all 14 measured coefficients, typically by a third."}, "notes": ["BoltzTraP2 interpolated the bands from 101 k-points that symmetry leaves distinct, and misses further points near the edges by about 2 meV.", "In an intermetallic compound of a transition metal, HSE06 can make the gap far too wide.", "Each mass is that of one parabolic band with as many holes and the same conductivity or Seebeck coefficient. Those are of the holes alone, and count the undoped crystal's own among them.", "The values without an axis are for grains of all orientations side by side.", "While one sign of carrier conducts, the coefficient depends on how the relaxation time changes with energy, and not on its length. The second set of values has scattering in proportion to the density of states, which in doped crystals missed measurements by more, nearly always falling short, and sometimes had the wrong sign.", "The highest power factor is sought among the dopings of 10¹⁷ to 10²¹ per cm³ that give the coefficient the carriers' own sign, and leave the Fermi level within 0.5 eV of the gap.", "Doping only moves the Fermi level in the static crystal's bands, which is crude at 10²¹ per cm³. Phonon drag and polarons are left out, and whether the crystal can be so doped or so heated isn't calculated.", "The remaining notes are on the crystal's structure and ground state.", "In an intermetallic compound, boride, carbide or silicide of a transition metal, the gap in r²SCAN can be too wide as well as too narrow.", "With spin–orbit coupling a gap in r²SCAN is usually too narrow, so it needn't be nearer the real one than the gap without."], "caution": "Some of these results are doubtful; see the notes after them.", "structure": {"cell": {"a": 6.3, "c": 12.602}, "sites": [["Zr", "8c", 0, 0, 0.2459], ["Pt", "8d", 0.2382, 0.25, 0.125], ["Al", "4a", 0, 0, 0], ["Sb", "4b", 0, 0, 0.5]], "relaxed_in": "r²SCAN", "starting_structure": "a calculated one from the Open Quantum Materials Database"}, "values": {"net_doping_per_cm3": [1e+18, 1e+19, 1e+20, 1e+21], "seebeck_coefficient_microvolt_per_K": {"300 K": [623, 425, 230, 72], "600 K": [705, 507, 310, 128], "900 K": [380, 551, 360, 170]}, "seebeck_coefficient_with_scattering_by_density_of_states_microvolt_per_K": {"300 K": [572, 375, 185, 19], "600 K": [647, 449, 252, 65], "900 K": [235, 489, 300, 109]}, "seebeck_coefficient_by_axis_microvolt_per_K": {"a": {"300 K": [626, 428, 233, 76], "600 K": [709, 511, 314, 132], "900 K": [406, 555, 363, 173]}, "c": {"300 K": [614, 416, 223, 58], "600 K": [692, 493, 296, 113], "900 K": [296, 537, 348, 160]}}, "conductivity_over_relaxation_time_1e18_per_ohm_m_s": {"300 K": [0.016, 0.16, 1.6, 14], "600 K": [0.013, 0.13, 1.3, 11], "900 K": [0.015, 0.099, 0.97, 8.3]}, "conductivity_over_relaxation_time_by_axis_1e18_per_ohm_m_s": {"a": {"300 K": [0.018, 0.18, 1.8, 16], "600 K": [0.015, 0.15, 1.5, 13], "900 K": [0.017, 0.12, 1.1, 9.9]}, "c": {"300 K": [0.012, 0.12, 1.2, 9.2], "600 K": [0.009, 0.09, 0.88, 6.8], "900 K": [0.01, 0.064, 0.62, 5.1]}}, "undoped_seebeck_coefficient_microvolt_per_K": {"600 K": -285, "900 K": -284}, "undoped_seebeck_coefficient_with_scattering_by_density_of_states_microvolt_per_K": {"600 K": -486, "900 K": -375}, "undoped_seebeck_coefficient_by_axis_microvolt_per_K": {"a": {"600 K": -219, "900 K": -258}, "c": {"600 K": -448, "900 K": -360}}, "undoped_conductivity_over_relaxation_time_1e18_per_ohm_m_s": {"600 K": 0.00019, "900 K": 0.013}, "undoped_conductivity_over_relaxation_time_by_axis_1e18_per_ohm_m_s": {"a": {"600 K": 0.0002, "900 K": 0.014}, "c": {"600 K": 0.00016, "900 K": 0.01}}, "undoped_carriers_of_each_sign_per_cm3": {"600 K": 5400000000000000.0, "900 K": 4.2e+17}, "fermi_level_below_the_valence_band_top_eV": {"300 K": [-0.12, -0.06, 0.01, 0.12], "600 K": [-0.3, -0.18, -0.06, 0.09], "900 K": [-0.5, -0.34, -0.16, 0.04]}, "conductivity_mass_in_electron_masses": {"300 K": [1.8, 1.8, 1.8, 2.1], "600 K": [2.2, 2.2, 2.2, 2.6], "900 K": [2.9, 2.9, 2.9, 3.4]}, "seebeck_mass_in_electron_masses": {"300 K": [2.7, 2.7, 2.7, 2.5], "600 K": [2.6, 2.6, 2.6, 2.5], "900 K": [2.5, 2.5, 2.5, 2.5]}, "highest_power_factor_over_relaxation_time_1e10_W_per_m_K2_s": {"300 K": 9.9, "600 K": 19, "900 K": 24}, "doping_at_that_power_factor_per_cm3": {"300 K": 3e+20, "600 K": 5e+20, "900 K": 9e+20}, "seebeck_coefficient_at_that_power_factor_microvolt_per_K": {"300 K": 150, "600 K": 173, "900 K": 182}, "gap_of_these_bands_eV": 1.11}, "ground_state": {"method": "r²SCAN", "program": "dft", "energy_above_hull_meV_per_atom": 0, "magnetic_order": "none"}, "notes_on_the_results": {"notes": ["The undoped crystal's own electrons and holes change the coefficient by 10 μV/K or more up to 10¹⁸ per cm³ at 900 K, and the second set's often at heavier doping and lower temperature too. Those values hang on the gap, and on giving electrons and holes the same relaxation time. HSE06 gives these bands a gap of 1.33 eV.", "The bands have a gap of 1.11 eV, against a gap of 1.23 eV without spin–orbit coupling.", "Within 0.3 eV of their top, the valence bands have maxima at Γ (one valley, shared by 2 bands), at the zone-boundary point k = (0, 0, 1) (one valley, 0.19 eV lower), at a point near k = (0.06, 0, 0) (one valley, in one spin–orbit branch, 0.25 eV lower), at Γ (one valley, in one spin–orbit branch, 0.27 eV lower) and further off at other points. Here k is in the reciprocal axes of the conventional cell. Valleys with a barrier of under 15 meV between them count as one. Where the coupling parts the spins, a valley that is named for a point may lie beside it.", "The undoped values hang on the gap, and the coefficient above all on the assumption that electrons and holes have the same relaxation time. At 600 K they hold only for a perfect crystal, since a real one's defects can outnumber so few carriers. At 600 K the coefficient can be tens of μV/K off, since the sums count no state over 18 kT from the Fermi level. At 300 K the gap is too wide for the sums to give them."]}, "run_times": {"this_property": ["r²SCAN+SOC single point with band energies, 3 runs (12 atoms, 36 k-points): from 10 s (bands at 20 k-points) to 39 s (bands at 32 k-points) on 16 vCPUs, summing to 72 s.", "BoltzTraP2, band interpolation and Boltzmann transport (12 atoms, 28 bands, 101 irreducible k-points): 10 s on 4 vCPUs (AMD EPYC).", "BoltzTraP2, band interpolation and search for valleys (12 atoms, 28 bands, 101 irreducible k-points): 3 s on 4 vCPUs (AMD EPYC).", "Together these used 20 vCPU-minutes."]}}